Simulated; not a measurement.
{"formula": "LaPd4Sb", "space_group": "Cmmm", "property": "surface energy and work function", "of": {"face": "(0 1 0)", "termination": "half a plane of LaSb, with Pd at 1.51 Å beneath it as cut"}, "method": {"name": "r²SCAN on a slab", "program": "dft", "known_error": "In our r²SCAN tests, work functions were 0.2 eV too low on average and up to 0.7 (37 faces of 16 crystals), and five elements' mean surface energies within 21% of measurement; compounds' are untested."}, "notes": ["The surface stress is rough: in our test on one face of a metal, it went from 0.8 to 1.9 N/m with the mesh and the thickness.", "The cut leaves half of one plane on each side, and a face that ends in a whole plane can have very different values.", "The cut breaks 27.1 La–Pd (3.03 to 3.52 Å), 15.5 Pd–Sb (2.66 to 2.75 Å), 7.8 La–Sb (3.63 Å) and 3.9 Pd–Pd (3.01 Å) bonds per nm², for the two new faces together.", "The slab is bare and stoichiometric. A learned potential (PET-OMat) chose its cut and starting positions, from which r²SCAN relaxed it. A reconstruction may have been missed, and no other thickness was tried.", "The values leave out spin–orbit coupling."], "values": {"surface_energy_J_per_m2": 1.13, "work_function_eV": 3.65, "tensile_surface_stress_averaged_over_directions_N_per_m": 1.4, "outer_atoms_move_out_from_slab_middle_A": {"La": -0.59, "Sb": -0.08}}, "structure": {"cell": {"a": 5.596, "b": 9.062, "c": 4.61}, "sites": [["La", "2a", 0, 0, 0], ["Pd", "4f", 0.25, 0.25, 0.5], ["Pd", "4i", 0, 0.3338, 0], ["Sb", "2c", 0.5, 0, 0.5]], "relaxed_in": "r²SCAN", "starting_structure": "a guess, made by putting other elements into another crystal's structure, and relaxing or resizing it with learned potentials", "slab": {"atoms": 36, "thickness_A": 13.6, "surface_cell": {"a": 7.25, "b": 7.25, "gamma": 79.0}}}, "ground_state": {"method": "r²SCAN", "program": "dft", "energy_above_hull_meV_per_atom": 0, "magnetic_order": "none"}, "notes_on_the_results": {"notes": ["Another cut of this face gives 1.1 J/m², as the mean of its two sides."]}, "run_times": {"this_property": ["The learned potential PET-OMat, first guess at the structure, which DFT may not use (6 atoms): 6 s on 4 vCPUs (Intel Xeon).", "The learned potential PET-OMat, screening and relaxations of candidate slabs, 4 runs (at most 112 atoms): from 39 s (1 face) to 3.8 min (12 faces) on 16 vCPUs, summing to 6.0 min.", "r²SCAN relaxation in a fixed cell, 6 runs (cell with vacuum): from 20 s (18 atoms, 49 k-points, 4 steps) to 2.3 min (36 atoms, 25 k-points, 6 steps) on 16 vCPUs, summing to 6.2 min.", "r²SCAN single point, 11 runs: from 10 s (6 atoms, 1,848 k-points) to 1.7 min (36 atoms, 66 k-points, cell with vacuum) on 16 vCPUs, summing to 9.6 min.", "Together these used 5.8 vCPU-hours.", "These runs were for 6 cuts of its faces together."]}}